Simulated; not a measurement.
{"formula": "MgCo3Ga2", "space_group": "P4/mmm", "property": "plasma frequency and Fermi velocity", "method": {"name": "r²SCAN", "program": "The DFT code and BoltzTraP2 26.3.1", "known_error": "In our tests on 28 metals, its plasma frequencies missed the measured ones by 13% in the median and were mostly too high, most of all in the magnets Fe and FeSn, at 1.7 and 2.6 times the measured."}, "notes": ["BoltzTraP2 interpolated the bands from 1610 irreducible k-points. The sums over the Fermi surface are at 300 K, without spin–orbit coupling, averaged over magnetic domains. The plasma frequency is Drude's, unscreened. All electrons are taken to have one mean free path λ, which isn't calculated. Correlations that make electrons heavier are left out.", "These are the figures of the magnetic order that is given, and can change much with that order.", "The remaining notes are on the crystal's structure and ground state.", "r²SCAN puts the magnetic metals Cr, Fe and Co too low in energy beside many of their compounds, so one that has been made can seem unstable, most of all where that element is among its competing phases.", "r²SCAN can give a metal moments that are too large, or that the real one lacks, and can choose the wrong order."], "caution": "The crystal's structure or ground state is in some doubt; see the notes after the results.", "values": {"plasma_frequency_eV": 3.38, "rms_fermi_velocity_1e5_m_per_s": 3.85, "resistivity_times_mean_free_path_1e-16_ohm_m2": 17.5, "lowest_plasma_frequency_eV": 2.99, "highest_plasma_frequency_eV": 3.56, "resistivity_times_mean_free_path_along_best_axis_1e-16_ohm_m2": 16.1, "resistivity_times_mean_free_path_along_worst_axis_1e-16_ohm_m2": 21.3}, "structure": {"cell": {"a": 2.938, "c": 8.676}, "sites": [["Mg", "1a", 0, 0, 0], ["Co", "1d", 0.5, 0.5, 0.5], ["Co", "2h", 0.5, 0.5, 0.1876], ["Ga", "2g", 0, 0, 0.3359]], "relaxed_in": "r²SCAN", "starting_structure": "a calculated one from the Alexandria database"}, "ground_state": {"method": "r²SCAN", "program": "dft", "energy_above_hull_meV_per_atom": 102, "magnetic_order": "antiferromagnetic"}, "notes_on_the_results": {"notes": ["The plasma frequency is 3.56 eV in the ab plane and 2.99 along c, with a root mean square of 3.38. On their own k-mesh, these sums have 0.37 states per eV and atom at the Fermi level.", "The resistivity times λ is 16.1 × 10⁻¹⁶ Ω m² in the ab plane and 21.3 along c, with a harmonic mean of 17.5.", "The remaining notes are on the crystal's structure and ground state.", "In its magnetic order, a distortion strains the crystal by up to 2.2%, which is averaged out in the structure that is given."]}, "run_times": {"this_property": ["r²SCAN single point with band energies, 9 runs (12 atoms, 576 k-points, spin-polarised): from 18 s (bands at 93 k-points) to 45 s (bands at 537 k-points) on 16 vCPUs (AMD EPYC), summing to 5.8 min.", "BoltzTraP2, band interpolation and Boltzmann transport, 4 runs (12 atoms, 16 bands): from 5 s (93 irreducible k-points) to 17 s (1,610 irreducible k-points) on 4 vCPUs (Intel Xeon), summing to 43 s.", "Together these used 95 vCPU-minutes."]}}